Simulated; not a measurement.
{"film": "amorphous In–Ga–Zn oxide (In:Ga:Zn = 2:3:1)", "defect": "two H in an oxygen vacancy", "method": "Plane-wave PAW DFT in VASP 6.6.1, with the potentials In_d, Ga_d_GW, Zn, O and H, at 450 eV, in a periodic amorphous cell of about 72 metal atoms, made self-consistent at the one k-point (¼, ¼, ¼). Each run begins with a rough one in PBEsol, which in a charged cell gives a BRMIX warning, as it starts from neutral atoms. Every run is a single point at a structure that r²SCAN relaxed in our DFT code, in a cell that a learned potential had quenched. A defect's structure is a minimum from a search about one site. It needn't be the lowest there, nor its charge the stable one. The cell has one defect for about 100 O, and a uniform background cancels any charge. Its O are matched to the perfect film's by the least movement, which also names any vacant site, and a distance from the defect is from the nearest of that site and its H. r²SCAN and LAK are meta-GGAs, and HSE06 is a screened hybrid. A quadrupole coupling, as NMR sees it, is C_Q = eQV_zz/h, where V_zz is the largest principal value in size of the electric field gradient at the nucleus, with the atoms at rest and no spin. η is that tensor's asymmetry, from 0 to 1, and near 1 the sign of C_Q means little. Q is 2.85783 for ²H, −25.58 for ¹⁷O, 772 for ¹¹⁵In, 107 for ⁷¹Ga and 122 for ⁶⁷Zn, in mb (Pyykkö, Mol. Phys. 116, 1328, 2018), the last good to 8%. The cores are frozen, so their polarisation is left out. The atoms described are any H, any hydroxyl's O, the nearest metal to any H on metal and, where electrons are trapped, the nearby metal or pair of metals whose spheres gain most s electrons in r²SCAN. Beside an H, those must also match the metals that hold the electrons in our DFT code. If that leaves no O or no metal, the most changed one is added, which is that within 4 Å whose 1s level the defect moves most, up or down. In, Ga and Zn count as bonded to O within 2.65, 2.35 and 2.5 Å, and to H within 2.45, 2.2 and 2.25, and H to O within 1.3.", "film's_making": "The film is modelled by 8 cubic, periodic and stoichiometric cells of 174 atoms, with no surface and no hydrogen of their own. A learned potential cooled each from a melt, at 10 K/ps from 1,900 to 700 K, at no pressure. r²SCAN relaxed the cells to zero pressure, though a cube keeps a shear stress of about 1 GPa, and aged them: it put a vacancy (neutral, and +2) or a proton at each O, or a hydride beside each metal atom, relaxed, undid that and relaxed again, and kept any form that was over 0.04 eV lower with no O–O or metal–metal bond. A wider search can still find lower ones. A sputtered or ALD film isn't made so, and its structure may differ.", "known_errors": "Against PySCF's r²SCAN with all electrons in 11 small molecules, the gradients at In, Ga and Zn were on average 10 to 12% too small with the usual potentials, and 2 to 4% with semicore ones, which free the next s and p shells. With either they were about 4% too small at O, and 3% too large at H. In four cells of amorphous InGaZnO₄, semicore potentials raised In's by 10%, Ga's by 9% and Zn's by 4%. No value here is corrected for that. In five defects' cells with the usual potentials, a cutoff of 600 eV or four k-points moved an element's in r²SCAN by under 1% on average. No larger cell was tried, and no second code has repeated a film.", "lab_check": "Against seven measured couplings of Zn, Ga and O in crystalline oxides and hydroxides, r²SCAN's median miss was 20%, which misses our bar of 15%, LAK's 20% and HSE06's 18%. r²SCAN's were 20 to 26% too small at three Ga, 43% at the one Zn, and up to 17% too large at three O. With semicore potentials, which we tried afterwards, its median miss was 18%. We found none at In or H, or in a film.", "series": "Quadrupole couplings: pairs of H in oxygen vacancies in amorphous In–Ga–Zn oxide (In:Ga:Zn = 2:3:1)", "cell": {"name": "cell 8, site 137", "atoms_with_no_defect": "In24 Ga36 Zn12 O102", "side_Å": 12.92, "film's_density_g/cm³": 5.81}, "charge": "+2", "hydrogen_is": "one H on metal and a hydroxyl", "metals_about_the_vacant_site_in_the_perfect_film": "In2Ga2", "atoms_within_4_Å_of_the_defect_or_described_below,_by_their_numbers_in_this_cell,_xyz_in_Å": "the vacant site: -0.03 0.59 -0.11; H 173: 0.00 0.00 0.00; H 174: 0.83 3.70 0.03; O 123: 1.40 3.90 0.79; Ga 55: -1.06 -0.75 -0.91; O 108: 0.45 3.55 -1.90; O 112: 1.95 1.55 -0.40; In 9: 2.21 -0.37 0.34; O 86: -0.69 5.39 0.18; Ga 26: 0.93 1.73 -1.93; O 148: -0.15 0.32 -2.54; Ga 38: 3.20 3.02 0.31; Ga 59: 0.32 5.43 1.78; O 76: 1.22 -1.35 1.87; O 77: -1.41 -2.11 0.72; Ga 44: -1.24 4.52 -1.39; Ga 48: 1.96 4.71 -2.16; O 78: -2.65 0.20 -0.70; In 1: 0.88 2.55 2.51; O 147: 1.94 6.19 -1.00; O 150: 2.10 -1.47 -1.42; O 84: -1.19 2.74 2.01; O 166: 3.38 3.66 -1.58; In 4: -2.61 1.92 0.74; O 136: -2.08 2.81 -1.14; O 152: -1.25 -2.32 -1.86; O 99: 2.88 2.03 1.99; Ga 41: 2.92 6.28 0.62; O 102: 0.80 4.47 3.32; O 154: 4.03 4.78 0.64; Ga 52: -2.43 -1.40 2.11; Ga 49: 0.63 -0.64 3.42; In 5: 0.33 -3.32 1.28; O 157: 1.67 -6.24 1.89; O 149: -0.45 6.05 -2.50; O 90: -3.21 0.25 1.96; Ga 42: 0.42 -5.67 -1.35; O 133: 2.24 1.34 -3.21; O 167: -1.18 -1.23 3.56", "nuclei": [{"nucleus": "²H of atom 173", "is": "an H on metal", "neighbours_(and_how_many_O_each_metal_has)": "Ga at 1.58 Å (4 O), In at 2.26 Å (4 O); nearest O at 2.52 and 2.57 Å", "C_Q_MHz": {"r²SCAN": 0.073, "LAK": 0.076, "HSE06": 0.074}, "η": {"r²SCAN": 0.11, "LAK": 0.11, "HSE06": 0.13}}, {"nucleus": "²H of atom 174", "is": "a hydroxyl's H", "neighbours_(and_how_many_O_each_metal_has)": "nearest O at 0.972 and 1.97 Å; its O has Ga at 2.05 Å (6 O), Ga at 2.12 Å (5 O), In at 2.25 Å (5 O)", "C_Q_MHz": {"r²SCAN": 0.27, "LAK": 0.269, "HSE06": 0.272}, "η": {"r²SCAN": 0.04, "LAK": 0.04, "HSE06": 0.03}}, {"nucleus": "¹⁷O of atom 123", "is": "a hydroxyl's O", "neighbours_(and_how_many_O_each_metal_has)": "Ga at 2.05 Å (6 O), Ga at 2.12 Å (5 O), In at 2.25 Å (5 O); H at 0.972 Å", "from_the_defect_Å": 0.97, "in_the_perfect_film": "Ga at 1.85 Å (5 O), Ga at 1.98 Å (5 O), In at 2.13 Å (5 O)", "moved_from_there_Å": 0.3, "in_the_perfect_film_in_r²SCAN": {"C_Q_MHz": 5.24, "η": 0.78}, "C_Q_MHz": {"r²SCAN": -5.23, "LAK": -5.59, "HSE06": -5.21}, "η": {"r²SCAN": 0.57, "LAK": 0.5, "HSE06": 0.58}}, {"nucleus": "⁷¹Ga of atom 55", "is": "the nearest metal to an H on metal", "neighbours": "O at 1.85, 1.87, 2.15 and 2.16 Å; H at 1.58 Å; nearest metal In at 3.29 Å", "from_the_defect_Å": 1.58, "in_the_perfect_film": "O at 1.86, 1.87, 1.94, 2.03 and 2.09 Å; nearest metal In at 3.03 Å", "moved_from_there_Å": 0.13, "in_the_perfect_film_in_r²SCAN": {"C_Q_MHz": -19.8, "η": 0.54}, "C_Q_MHz": {"r²SCAN": 27.6, "LAK": 28.0, "HSE06": 28.6}, "η": {"r²SCAN": 0.99, "LAK": 0.97, "HSE06": 0.98}}], "other_atoms_within_4_Å": {"columns": "the atom (and its neighbours), its distance from the defect in Å, C_Q in MHz in the perfect film in r²SCAN, the same here in r²SCAN, LAK and HSE06, and η here in r²SCAN", "rows": ["O 108 (Ga3) 1.97 4.82 4.70 4.46 4.87 0.43", "O 112 (InGa2, was In2Ga2) 2.22 3.54 5.43 5.04 5.67 0.27", "In 9 (4 O and 1 H, was 6 O) 2.26 167 -133 -134 -140 0.47", "O 86 (Ga3) 2.28 4.07 3.88 3.68 4.05 0.83", "Ga 26 (4 O, was 5 O) 2.35 -7.1 13.3 13.3 13.6 0.84", "O 148 (In2Ga2) 2.45 2.15 3.56 3.37 3.69 0.76", "Ga 38 (6 O, was 5 O) 2.48 -13.4 -10.2 -10.2 -10.5 0.77", "Ga 59 (5 O) 2.51 -17.9 20.2 20.4 20.9 0.69", "O 76 (In2Ga) 2.60 5.52 6.23 5.80 6.46 0.21", "O 77 (In2Ga2) 2.64 2.91 -2.86 -2.76 -2.95 0.45", "Ga 44 (5 O) 2.64 25.9 17.4 17.4 17.9 0.23", "Ga 48 (4 O, was 5 O) 2.66 -11.7 -12.7 -12.7 -13.3 0.68", "O 78 (InGa2) 2.72 4.01 4.80 4.61 4.95 0.46", "In 1 (5 O) 2.74 293 227 223 239 0.58", "O 147 (Ga3) 2.92 5.96 6.45 6.10 6.62 0.36", "O 150 (In2Ga) 2.94 4.56 4.98 4.53 5.28 0.07", "O 84 (In3) 2.98 5.72 6.27 5.83 6.57 0.38", "O 166 (InGa2) 3.02 3.44 4.05 3.90 4.17 0.34", "In 4 (5 O) 3.02 335 309 305 324 0.06", "O 136 (InGa2) 3.19 5.81 5.96 5.61 6.18 0.29", "O 152 (InGa2) 3.23 5.37 5.42 5.07 5.67 0.63", "O 99 (InGa2, was In2Ga) 3.29 4.80 4.67 4.39 4.87 0.82", "Ga 41 (4 O) 3.38 20.5 -19.6 -19.6 -20.4 0.94", "O 102 (InGa2) 3.38 4.89 5.07 4.83 5.26 0.13", "O 154 (Ga3) 3.43 3.40 4.44 4.26 4.56 0.45", "Ga 52 (4 O) 3.51 11.5 13.5 13.6 14.0 0.80", "Ga 49 (4 O) 3.54 -29.9 -21.9 -22.0 -23.0 0.51", "In 5 (5 O) 3.57 184 -201 -198 -212 0.73", "O 157 (Ga2Zn) 3.61 4.24 4.45 4.22 4.59 0.38", "O 149 (InGa2, was InGa3) 3.68 3.32 5.00 4.74 5.18 0.22", "O 90 (In2Ga) 3.77 6.39 6.09 5.75 6.31 0.59", "Ga 42 (4 O) 3.83 -20.1 -19.8 -19.9 -20.6 0.66", "O 133 (In2Ga) 3.91 3.46 4.31 4.02 4.51 0.47", "O 167 (Ga2Zn2) 3.95 3.63 3.81 3.68 3.92 0.71"]}, "run_times": ["r²SCAN ground state, with core levels and field gradients, in VASP, 2 runs (174 to 175 atoms): 580 to 685 s each on 16 vCPUs (Intel Xeon).", "LAK ground state, with core levels and field gradients, in VASP (175 atoms): 824 s on 16 vCPUs (AMD EPYC).", "HSE06 ground state, with core levels and field gradients, in VASP (175 atoms): 4,775 s on 16 vCPUs (AMD EPYC)."]}